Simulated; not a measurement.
{"formula": "KTcO4", "space_group": "I4_1/a", "property": "surface energy and band edges", "of": {"face": "(1 0 1)", "termination": "O, with O at 1.31 Å, Tc at 1.53 Å and O at 2.26 Å beneath it as cut"}, "method": {"name": "r²SCAN on a slab, with HSE06 for the band edges that are marked so", "program": "dft", "known_error": "In our tests on ten faces, ionisation energies were on average 0.4 eV off in HSE06 and 0.8 in r²SCAN, and up to 1.1 and 1.7 too low (MgO), and seven faces' affinities 0.3 and 0.4 eV off on average, and up to 0.9 and 1.2; the surface energy is untested."}, "notes": ["The band edges are the crystal's own, and leave out the face's states in the gap.", "The cut isn't flat, but goes round some atoms.", "The cut breaks 15.3 K–O (2.78 to 2.85 Å) bonds per nm², for the two new faces together.", "The slab is bare and stoichiometric. A learned potential (PET-OMat) chose its cut and starting positions, from which r²SCAN relaxed it, with its middle held. A reconstruction may have been missed.", "The remaining notes are on the crystal's structure and ground state.", "The gap in r²SCAN is typically 20 to 30% too narrow, by our tests."], "caution": "The crystal's structure or ground state is in some doubt; see the notes after the results.", "values": {"surface_energy_J_per_m2": 0.28, "ionisation_energy_eV": 9.02, "electron_affinity_eV": 5.3, "ionisation_energy_hse06_eV": 9.8, "electron_affinity_hse06_eV": 5.02, "gap_at_face_eV": 3.34, "filled_surface_states_above_valence_top_eV": 0.38, "tensile_surface_stress_averaged_over_directions_N_per_m": 0.1, "outer_atoms_move_out_from_slab_middle_A": {"O": -0.1}}, "structure": {"origin_choice": 2, "cell": {"a": 5.657, "c": 12.62}, "sites": [["K", "4a", 0, 0.25, 0.125], ["Tc", "4b", 0, 0.25, 0.625], ["O", "16f", 0.1198, 0.0314, 0.7024]], "relaxed_in": "r²SCAN", "starting_structure": "a calculated one from the Materials Project", "slab": {"atoms": 36, "thickness_A": 15.5, "surface_cell": {"a": 5.66, "b": 7.47, "gamma": 112.2}}}, "ground_state": {"method": "r²SCAN", "program": "dft", "energy_above_hull_meV_per_atom": 0, "magnetic_order": "none"}, "notes_on_the_results": {"notes": ["Another cut of this face gives 0.22 J/m².", "The remaining notes are on the crystal's structure and ground state.", "Learned potentials relaxed some other structures of this formula and put them higher, and DFT didn't calculate them, so one may still be lower."]}, "run_times": {"this_property": ["The learned potential PET-OMat, first guess at the structure, which DFT may not use (12 atoms): 10 s on 4 vCPUs (AMD EPYC).", "The learned potential PET-OMat, screening and relaxations of candidate slabs, 3 runs (at most 128 atoms): from 95 s (1 face) to 10 min (14 faces) on 16 vCPUs, summing to 13 min.", "r²SCAN relaxation in a fixed cell, 2 runs (24 atoms, 9 k-points, cell with vacuum): 28 s (6 steps) and 34 s (5 steps) on 4 vCPUs (Intel Xeon).", "r²SCAN relaxation in a fixed cell, 6 runs (9 k-points, cell with vacuum): from 10 s (24 atoms, 5 steps) to 28 s (60 atoms, 4 steps) on 16 vCPUs (Intel Xeon), summing to 1.8 min.", "r²SCAN single point, 9 runs: from 4 s (12 atoms, 4×4×4 k-mesh) to 25 s (24 atoms, 16 k-points, cell with vacuum) on 4 vCPUs, summing to 2.2 min.", "r²SCAN single point, 6 runs (cell with vacuum): from 11 s (24 atoms, 12 k-points) to 19 s (36 atoms, 12 k-points) on 16 vCPUs (Intel Xeon), summing to 90 s.", "r²SCAN single point with band energies, 4 runs (cell with vacuum): from 30 s (36 atoms, 16 k-points, bands at 38 k-points) to 39 s (36 atoms, 12 k-points, bands at 29 k-points) on 16 vCPUs (Intel Xeon), summing to 2.2 min.", "r²SCAN single point with band energies (12 atoms, 32 k-points, bands at 1 k-point): 4 s on 4 vCPUs (Intel Xeon).", "HSE06 single point, 5 runs: from 9 s (12 atoms, 32 k-points) to 38 s (24 atoms, 6 k-points, cell with vacuum) on 16 vCPUs, summing to 2.1 min.", "Together these used 5.8 vCPU-hours.", "These runs were for 4 cuts of its faces together."]}}